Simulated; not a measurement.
{"formula": "MgTaCo2", "space_group": "P4/mmm", "property": "magnetocrystalline anisotropy and orbital moments", "method": {"name": "r²SCAN with spin–orbit coupling, in the projected form, by second variation, summed by tetrahedra", "program": "dft", "known_error": "On 20 ferromagnetic metals in our tests, given their measured structures and orders, it had the measured easy direction for 16 and the anisotropy constant within a factor of two for 10, but another order can reverse its sign. r²SCAN has no unique form for spins that can tilt. On 60 random magnets with small cells, in the DFT code but with smearing, older PAW data and coarser k-meshes, the spin–orbit part in its multicollinear form, which we trust less, differed from the projected form's by a median of 21%, and had the other sign for 6. In the projected form, second variation came within 10% of self-consistent runs for 56 of the 58 of those that had both."}, "notes": ["In the calculated order, spins are opposed in all of the Co–Co pairs at 2.78 Å and in none at 3.05 Å. The real crystal's pattern can be another.", "With so heavy an element, second variation can be a third off a self-consistent result.", "The anisotropy is for 0 K, and includes the dipolar energy. We haven't tested the orbital moments against measurements.", "The remaining notes are on the crystal's structure and ground state.", "r²SCAN puts the magnetic metals Cr, Fe and Co too low in energy beside many of their compounds, so one that has been made can seem unstable, most of all where that element is among its competing phases.", "r²SCAN can give a metal moments that are too large, or that the real one lacks, and can choose the wrong order."], "values": {"anisotropy_constant_MJ_per_m3": -3.84, "anisotropy_energy_meV_per_magnetic_atom": -0.7, "easy_plane_at_right_angles_to": "c", "direction_is_clear_of_the_k_point_error": true, "orbital_moments_μB": {"spins along c": {"Mg": 0.0, "Co": 0.056}, "spins along a": {"Mg": -0.003, "Co": 0.061}}}, "structure": {"cell": {"a": 3.046, "c": 6.278}, "sites": [["Mg", "1a", 0, 0, 0], ["Ta", "1b", 0, 0, 0.5], ["Co", "2h", 0.5, 0.5, 0.2788]], "relaxed_in": "r²SCAN", "starting_structure": "a calculated one from the Alexandria database"}, "ground_state": {"method": "r²SCAN", "program": "dft", "energy_above_hull_meV_per_atom": 7, "magnetic_order": "antiferromagnetic"}, "notes_on_the_results": {"notes": ["Spin–orbit coupling is added to the collinear state by second variation. In r²SCAN the spin moments within atomic spheres are Mg ±0.04, Co ±1.29 μB.", "The spins lie in the plane at right angles to c. Along c they cost 0.70 meV per magnetic atom more, so K = −3.84 MJ/m³, to within about 0.23 from the k-points and how they are summed.", "In meV per magnetic atom, the energy along a less that along c is made of −0.60 from spin–orbit coupling in second variation with smearing, −0.08 from removing the smearing and −0.02 from the dipolar fields between the atoms (without a sample's shape). Half the change in each element's spin–orbit energy is Mg +0.00, Ta −0.59, Co +0.06. That splits what two elements cause together equally between them, and would add up to the first part if second order were exact.", "Orbital moments are means over a site's atoms, projected on orthogonalised (Löwdin) atomic orbitals, in second variation, and positive where parallel to the atom's spin.", "The dipolar part is summed over the spin density of the run without spin–orbit coupling. It leaves out each atom's field on itself, taking an atom to be all the points that lie nearest to it.", "In its projected form, r²SCAN sees the spin density only along the direction that is being tested, so a tilt of the spins away from that direction has no exchange field.", "The finest k-mesh has 7,776 points. The directions' energies are summed on it by tetrahedra, which have no smearing but converge more slowly with the k-mesh. The density, the spin and orbital moments and the elements' shares have a Gaussian smearing of 0.1 eV. The PAW data and the cutoff, of 561 eV, are the defaults of the DFT code."]}, "run_times": {"this_property": ["r²SCAN single point (8 atoms, 288 k-points, spin-polarised): 15 s on 4 vCPUs (Intel Xeon).", "NumPy and SciPy, dipolar sum over the spin density: 3 s on 4 vCPUs (Intel Xeon).", "r²SCAN single point with force-theorem magnetic anisotropy, continued from the converged state, 2 runs (8 atoms, 288 k-points, spin-polarised): 2.1 min (2,304-point k-mesh for the non-self-consistent bands) and 5.4 min (7,776-point k-mesh for the non-self-consistent bands) on 4 vCPUs (Intel Xeon).", "Together these used 31 vCPU-minutes."]}}